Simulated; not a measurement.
{"material": "amorphous SiO₂/largely crystalline HfO₂ with an oxide layer of 50% Ge and 50% Tl", "family": "dipole layers between amorphous silica and largely crystalline hafnia", "design": {"dopant": "Tl", "codopant": "Ge", "share": 50}, "added_cations_1e14_per_cm2": {"Ge": 3.63, "Tl": 3.63}, "method": "Learned potentials made this structure. NEP89 quenched the two films, and PET-MAD relaxed them, and then, with every mass set to 25 u, melted the middle of the stack at 5000 K, held it at 3200 K for 4.5 ps, cooled it to 1400 K in 9 ps and then to 100 K, and relaxed it. r²SCAN at 500 eV (PAW, Γ point, dipole correction) then relaxed it for up to 12 steps, towards 0.12 eV/Å. Atoms tagged 0 stayed where the potentials put them, and those tagged 2 moved as one body. The undoped stacks' and crystalline oxides' values were calculated beforehand in the DFT code, with the same PAW files. A threshold shift is the vacuum step of a blank, which is the same stack with a layer of HfO₂, less this stack's.", "check_against_measurements": "This method missed its check: for six elements, differences between mean shifts were 0.32 V off, where 0.25 was allowed and predicting no change gives 0.44. That supports a large change's direction, and not its size. The other quantities are unchecked. No measured shift was compared for Ge. No measured shift was compared for Tl.", "limits": "There is no silicon channel, gate metal or fixed charge, and the layer was put at the interface by hand. The potentials have no explicit long-range electrostatics. PET-MAD's energies favour large dipoles more than r²SCAN's do, so it probably exaggerates differences between layers. The slab's free faces can set its gap. The melt's height is fixed by an assumed volume for each oxide, which the added thickness mostly repeats.", "note": "This is one small glass. Its step scatters from glass to glass by 0.6 to 1.2 V, depending on the layer, so only the mean of many is a prediction. A state's shares are as the DFT code divides it among the atoms, and another division would give other shares.", "zero_of_the_shifts": "The blank only adds HfO₂ to HfO₂, which should shift nothing, yet its vacuum step lies 0.26 ± 0.05 V from that of the stack with no layer, for an unknown cause. So the zero of these shifts is unsure by about that much, and those from the blank were mostly more negative than the measured ones.", "threshold_shift_of_all_cells_V": {"mean": -0.809, "standard_error": 0.084, "cells": 128, "mean_from_the_stack_with_no_layer": -0.544}, "r2SCAN": {"vacuum_step_hafnia_less_silica_eV": -1.45, "slab_gap_eV": 4.137, "highest_filled_state_shares": {"O": 0.75, "Si": 0.0, "Hf": 0.05, "Tl": 0.2, "Ge": 0.0}, "lowest_empty_state_shares": {"O": 0.43, "Si": 0.01, "Hf": 0.35, "Tl": 0.19, "Ge": 0.02}, "threshold_shift_V": -0.549, "largest_force_left_eV_per_angstrom": 0.129, "dopants": {"Ge": {"effective_coordination_number": 3.96, "oxygen_bond_angstrom": 1.751, "share_of_its_oxygens_on_Si": 0.27, "share_of_its_oxygens_on_Hf": 0.67}, "Tl": {"effective_coordination_number": 6.18, "oxygen_bond_angstrom": 2.949, "share_of_its_oxygens_on_Si": 0.24, "share_of_its_oxygens_on_Hf": 0.72}}, "Si_O_Si_bridges": 46, "oxygens_on_one_Si": 5, "O_O_bonds": 0}, "HSE06_on_that_structure": {"vacuum_step_hafnia_less_silica_eV": -1.535, "slab_gap_eV": 4.934}, "structure_from_the_learned_potentials": {"cell_angstrom": [10.5, 10.5, 29.0], "elements": "O O O O Si O O Si O O O Si O O Si O O Si O O O O O O O O O O Si O Si O Si O O Si O Si O O O O Si O Si O O Si O O Si Si Si O O Si O O O O O Si Si O Si Si O Si Si Si O O O O O O O O O O O Hf Hf O Hf Hf O O O O O O O O O O O O O Hf O Hf O Hf O O O Hf O O O O Hf O O O O O Hf O Hf O Hf Hf Hf Hf Hf Hf Hf Hf O O O Hf Hf O O Hf O O O Hf O Hf Tl O O Ge Tl O O O Tl O Ge O O Ge Ge O O Tl", "tags": "101111010100111100110011010010011000100010010101010101110000000101001001112111112221212111222121222222121211122211112212112111112122122222221112111111111111111111", "positions_angstrom": [[1.126, 2.122, 9.712], [8.316, 8.392, 5.482], [4.681, 3.932, 11.785], [2.639, 2.497, 11.914], [1.386, 3.025, 10.992], [0.63, 5.698, 12.604], [6.318, 6.711, 5.303], [4.236, 2.382, 11.499], [1.421, 1.264, 5.557], [6.39, 0.412, 10.219], [6.534, 1.057, 5.982], [5.37, 5.598, 5.995], [4.157, 9.398, 10.358], [4.411, 5.102, 9.576], [8.485, 8.808, 11.58], [1.571, 4.552, 10.51], [9.181, 1.003, 5.623], [1.27, 0.757, 8.854], [7.58, 10.028, 12.282], [7.935, 2.043, 11.75], [0.269, 9.429, 5.758], [5.67, 9.144, 5.79], [8.217, 7.447, 12.399], [3.464, 7.514, 9.048], [2.613, 5.385, 7.598], [4.008, 6.788, 11.555], [7.86, 4.992, 8.159], [8.038, 2.604, 7.34], [4.84, 5.422, 11.09], [3.978, 0.631, 5.758], [2.709, 4.539, 6.214], [9.768, 5.952, 10.233], [3.13, 7.962, 10.616], [3.137, 3.019, 6.511], [5.168, 0.045, 8.055], [8.206, 8.943, 8.382], [1.221, 10.088, 9.963], [0.126, 0.5, 6.141], [1.202, 4.577, 5.622], [2.591, 0.856, 7.927], [4.185, 1.611, 10.069], [9.595, 8.329, 7.803], [6.825, 8.054, 6.064], [2.388, 8.858, 11.936], [2.78, 1.459, 6.426], [6.402, 5.747, 11.349], [8.992, 4.563, 5.82], [0.757, 5.919, 10.99], [10.44, 6.802, 5.829], [5.399, 1.495, 12.362], [10.389, 5.257, 6.302], [1.033, 9.694, 11.555], [3.793, 6.082, 8.439], [10.085, 9.0, 11.703], [8.965, 3.599, 9.912], [6.824, 0.857, 11.691], [3.939, 5.173, 5.326], [8.042, 10.459, 7.816], [7.034, 8.044, 7.693], [0.086, 0.824, 7.753], [4.993, 6.322, 7.395], [9.786, 8.22, 6.188], [7.77, 4.099, 6.81], [8.146, 8.791, 9.988], [9.235, 4.966, 9.029], [4.882, 0.146, 9.638], [6.305, 4.276, 6.151], [5.329, 0.082, 6.432], [8.895, 3.304, 11.485], [7.97, 1.132, 6.705], [10.423, 5.112, 7.937], [1.594, 7.171, 10.494], [4.559, 0.068, 20.006], [9.804, 3.735, 20.086], [5.728, 7.14, 23.643], [9.695, 7.318, 19.863], [8.599, 3.067, 16.496], [10.44, 4.999, 17.576], [9.566, 10.012, 14.412], [5.84, 1.982, 18.071], [8.491, 1.888, 21.88], [1.771, 8.885, 23.269], [4.357, 0.137, 22.17], [7.035, 1.042, 15.327], [9.605, 3.638, 22.17], [5.051, 8.756, 18.94], [5.769, 5.383, 21.687], [3.398, 4.997, 17.466], [6.621, 6.001, 14.3], [8.673, 7.665, 17.021], [8.17, 7.134, 23.695], [2.918, 0.136, 23.694], [3.242, 5.387, 21.881], [0.648, 2.018, 17.657], [0.478, 7.138, 23.641], [3.159, 2.025, 17.479], [5.728, 3.636, 23.644], [0.52, 8.884, 21.684], [2.919, 3.636, 23.697], [1.77, 5.386, 23.269], [8.17, 0.136, 23.693], [7.023, 8.885, 23.27], [10.494, 3.066, 11.924], [1.771, 1.884, 23.269], [0.531, 9.224, 17.917], [0.519, 5.387, 21.683], [4.315, 3.699, 20.006], [1.3, 9.035, 19.732], [5.468, 7.71, 17.239], [3.242, 1.888, 21.88], [8.493, 8.886, 21.88], [8.49, 5.387, 21.879], [6.924, 7.082, 16.128], [8.599, 1.669, 19.01], [1.593, 0.208, 15.379], [1.585, 4.222, 15.283], [8.169, 3.638, 23.697], [5.769, 1.878, 21.687], [3.392, 5.468, 19.339], [0.518, 1.877, 21.685], [7.647, 1.615, 17.344], [3.276, 9.423, 17.999], [7.021, 1.884, 23.271], [8.845, 8.924, 18.557], [1.935, 0.284, 17.353], [0.208, 5.524, 19.565], [10.473, 1.8, 19.538], [0.149, 4.255, 13.942], [4.356, 3.637, 22.173], [4.276, 1.841, 19.182], [2.919, 7.136, 23.694], [5.77, 8.884, 21.687], [1.823, 0.52, 19.506], [9.607, 0.137, 22.168], [7.022, 5.386, 23.271], [3.242, 8.886, 21.88], [0.478, 3.638, 23.639], [4.357, 7.138, 22.17], [5.729, 0.137, 23.643], [0.478, 0.136, 23.641], [9.941, 10.266, 20.002], [1.849, 3.719, 17.176], [7.117, 8.688, 14.927], [9.607, 7.137, 22.168], [3.799, 8.07, 13.98], [0.985, 0.447, 12.584], [8.573, 10.312, 16.973], [8.946, 4.736, 16.628], [7.039, 4.326, 19.605], [8.513, 4.489, 12.574], [4.469, 7.122, 19.96], [1.815, 6.887, 19.523], [5.19, 2.701, 14.986], [9.419, 5.354, 15.055], [8.017, 10.103, 15.246], [6.994, 9.179, 19.008], [7.422, 5.366, 17.146], [0.369, 0.702, 14.213], [7.417, 5.946, 12.762], [10.316, 2.312, 14.381], [1.759, 4.195, 19.27], [0.334, 7.705, 15.608]]}, "structure_after_r2SCAN": {"cell_angstrom": [10.5, 10.5, 29.0], "elements": "O O O O Si O O Si O O O Si O O Si O O Si O O O O O O O O O O Si O Si O Si O O Si O Si O O O O Si O Si O O Si O O Si Si Si O O Si O O O O O Si Si O Si Si O Si Si Si O O O O O O O O O O O Hf Hf O Hf Hf O O O O O O O O O O O O O Hf O Hf O Hf O O O Hf O O O O Hf O O O O O Hf O Hf O Hf Hf Hf Hf Hf Hf Hf Hf O O O Hf Hf O O Hf O O O Hf O Hf Tl O O Ge Tl O O O Tl O Ge O O Ge Ge O O Tl", "tags": "101111010100111100110011010010011000100010010101010101110000000101001001112111112221212111222121222222121211122211112212112111112122122222221112111111111111111111", "positions_angstrom": [[1.132, 2.109, 9.723], [8.316, 8.392, 5.482], [4.733, 3.949, 11.78], [2.662, 2.545, 11.901], [1.4, 3.039, 10.978], [0.592, 5.732, 12.56], [6.318, 6.711, 5.303], [4.256, 2.409, 11.489], [1.421, 1.264, 5.557], [6.412, 0.452, 10.191], [6.534, 1.057, 5.982], [5.37, 5.598, 5.995], [4.212, 9.409, 10.397], [4.396, 5.084, 9.566], [8.485, 8.817, 11.56], [1.559, 4.56, 10.482], [9.181, 1.003, 5.623], [1.27, 0.757, 8.854], [7.554, 10.027, 12.26], [7.967, 2.033, 11.731], [0.269, 9.429, 5.758], [5.67, 9.144, 5.79], [8.238, 7.453, 12.378], [3.482, 7.518, 9.06], [2.613, 5.385, 7.598], [4.03, 6.79, 11.541], [7.86, 4.992, 8.159], [8.038, 2.604, 7.34], [4.848, 5.442, 11.066], [3.978, 0.631, 5.758], [2.709, 4.539, 6.214], [9.752, 5.964, 10.221], [3.141, 7.937, 10.637], [3.137, 3.019, 6.511], [5.168, 0.045, 8.055], [8.206, 8.943, 8.382], [1.214, 10.052, 9.905], [0.126, 0.5, 6.141], [1.202, 4.577, 5.622], [2.591, 0.856, 7.927], [4.192, 1.624, 10.065], [9.595, 8.329, 7.803], [6.825, 8.054, 6.064], [2.379, 8.877, 11.898], [2.78, 1.459, 6.426], [6.424, 5.771, 11.262], [8.992, 4.563, 5.82], [0.751, 5.932, 10.956], [10.44, 6.802, 5.829], [5.405, 1.491, 12.339], [10.389, 5.257, 6.302], [1.032, 9.694, 11.495], [3.793, 6.082, 8.439], [10.08, 9.014, 11.673], [8.982, 3.586, 9.884], [6.836, 0.881, 11.668], [3.939, 5.173, 5.326], [8.042, 10.459, 7.816], [7.034, 8.044, 7.693], [0.086, 0.824, 7.753], [4.993, 6.322, 7.395], [9.786, 8.22, 6.188], [7.77, 4.099, 6.81], [8.129, 8.796, 9.981], [9.235, 4.966, 9.029], [4.899, 0.162, 9.636], [6.305, 4.276, 6.151], [5.329, 0.082, 6.432], [8.903, 3.301, 11.452], [7.97, 1.132, 6.705], [10.423, 5.112, 7.937], [1.595, 7.178, 10.474], [4.523, 0.17, 19.817], [9.786, 3.818, 19.877], [5.724, 7.235, 23.42], [9.693, 7.423, 19.656], [8.285, 3.179, 16.205], [10.303, 5.004, 17.411], [9.568, 10.038, 14.282], [5.725, 2.003, 17.938], [8.487, 1.984, 21.658], [1.767, 8.981, 23.046], [4.353, 0.232, 21.947], [6.953, 1.052, 15.103], [9.601, 3.734, 21.947], [5.027, 8.864, 18.834], [5.765, 5.479, 21.464], [3.43, 5.019, 17.263], [6.594, 6.005, 14.211], [8.577, 7.731, 16.902], [8.166, 7.23, 23.472], [2.914, 0.232, 23.471], [3.238, 5.482, 21.659], [0.589, 2.073, 17.423], [0.474, 7.234, 23.418], [3.103, 2.077, 17.266], [5.724, 3.731, 23.422], [0.517, 8.98, 21.461], [2.915, 3.731, 23.474], [1.766, 5.481, 23.046], [8.166, 0.231, 23.471], [7.019, 8.981, 23.048], [10.499, 3.084, 11.898], [1.767, 1.98, 23.047], [0.455, 9.35, 17.722], [0.515, 5.482, 21.46], [4.274, 3.792, 19.798], [1.338, 9.086, 19.484], [5.38, 7.923, 17.073], [3.238, 1.983, 21.658], [8.489, 8.981, 21.657], [8.486, 5.483, 21.656], [6.846, 7.214, 16.024], [8.542, 1.813, 18.715], [1.61, 0.251, 15.193], [1.563, 4.295, 15.133], [8.166, 3.733, 23.474], [5.765, 1.974, 21.464], [3.38, 5.555, 19.115], [0.514, 1.973, 21.462], [7.487, 1.645, 17.121], [3.08, 9.412, 18.039], [7.018, 1.98, 23.048], [8.812, 9.028, 18.408], [1.865, 0.36, 17.174], [0.169, 5.613, 19.35], [10.403, 1.888, 19.315], [0.09, 4.292, 13.863], [4.352, 3.733, 21.951], [4.134, 1.926, 19.024], [2.915, 7.231, 23.472], [5.766, 8.98, 21.464], [1.777, 0.675, 19.306], [9.603, 0.233, 21.945], [7.018, 5.482, 23.049], [3.238, 8.982, 21.657], [0.474, 3.734, 23.416], [4.353, 7.234, 21.948], [5.725, 0.233, 23.42], [0.474, 0.232, 23.418], [9.876, 10.397, 19.8], [1.843, 3.758, 16.996], [7.098, 8.737, 14.736], [9.603, 7.232, 21.945], [4.408, 9.348, 13.568], [0.973, 0.502, 12.454], [8.503, 10.374, 16.793], [8.8, 4.8, 16.475], [7.011, 4.265, 19.431], [8.484, 4.485, 12.519], [4.471, 7.182, 19.761], [1.792, 6.961, 19.283], [5.584, 3.582, 14.994], [9.343, 5.42, 14.926], [7.994, 10.166, 15.063], [6.958, 9.33, 18.848], [7.274, 5.457, 16.996], [0.347, 0.749, 14.081], [7.417, 5.962, 12.684], [10.266, 2.339, 14.328], [1.73, 4.299, 19.038], [0.33, 7.724, 15.378]]}, "run_times": ["melt and quench of 2 cells with the learned potential PET-MAD, 64 runs (162 atoms): 2,270 to 5,699 s each on 4 vCPUs (AMD EPYC, Intel Xeon).", "r²SCAN relaxation, 128 runs (162 atoms): 89 to 699 s each on 16 vCPUs (AMD EPYC, Intel Xeon).", "HSE06 single point, 4 runs (162 atoms): 408 to 1,136 s each on 16 vCPUs (AMD EPYC, Intel Xeon)."]}